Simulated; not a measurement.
{"formula": "TbNiB4", "space_group": "I4/mmm", "property": "Bader charges", "method": {"name": "r²SCAN, with Bader's analysis of the density", "program": "our DFT code", "known_error": "In our tests on ten compounds of lanthanides with 4f in the core, our DFT code's charge on the lanthanide was 0.03 to 0.08 e higher than VASP's, and no other element's differed by more."}, "notes": ["Sites are numbered by element in the order of the structure's list, and are given only where an element's atoms differ by 0.05 e or more.", "A Bader charge is not an oxidation state: in a salt it's usually smaller, and in an alloy it also counts how the atoms share the space.", "Our own script averages the atoms' charges, and gives any maximum of the density on a bond between two like atoms of a non-metal or metalloid to those atoms.", "Electrons between the atoms, as in an electride, count as an atom's unless the density has a maximum there.", "The remaining notes are on the crystal's structure and ground state.", "Tb is calculated as trivalent, with its 4f electrons held in the core, so their moment and levels are left out. Its PAW file is pslibrary's, regenerated with an added f projector that was set by agreement with VASP."], "values": {"mean_charges_e": {"Tb": 1.77, "Ni": -0.1, "B": -0.42}, "charges_of_unlike_sites_e": {"B1": -0.35, "B2": -0.48}, "mean_basin_volumes_Å3": {"Tb": 14.4, "Ni": 11.3, "B": 8.6}}, "structure": {"cell": {"a": 7.521, "c": 8.512}, "sites": [["Tb", "4d", 0, 0.5, 0.25], ["Tb", "4e", 0, 0, 0.2958], ["Ni", "8i", 0.2273, 0, 0], ["B", "16l", 0.2236, 0.388, 0], ["B", "16m", 0.2331, 0.2331, 0.1524]], "relaxed_in": "r²SCAN", "starting_structure": "a calculated one from the Materials Project"}, "ground_state": {"method": "r²SCAN", "program": "our DFT code", "energy_above_hull_meV_per_atom": 0, "magnetic_order_without_4f_moments": "none"}, "run_times": {"this_property": ["Our DFT code, r²SCAN single point with Bader charges (24 atoms, 384 k-points): 28 s on 16 vCPUs (AMD EPYC)."]}}